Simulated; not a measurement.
{"formula": "C12H22CaO14", "space_group": "C2", "property": "band gap", "method": {"name": "HSE06, without phonons or spin–orbit coupling, but for the values that name the coupling", "program": "dft"}, "notes": ["Coordinates of k are in the reciprocal axes of the conventional cell."], "structure": {"cell": {"a": 15.56, "b": 5.747, "c": 8.988, "beta": 100.54}, "sites": [["Ca", "2a", 0, 0.0054, 0], ["H", "4c", 0.0144, 0.8849, 0.3705], ["H", "4c", 0.0817, 0.5431, 0.0877], ["H", "4c", 0.12, 0.743, 0.8236], ["H", "4c", 0.1151, 0.5696, 0.3626], ["H", "4c", 0.1289, 0.1958, 0.2562], ["H", "4c", 0.1209, 0.9739, 0.4608], ["H", "4c", 0.1163, 0.0625, 0.6648], ["H", "4c", 0.1882, 0.4134, 0.6168], ["H", "4c", 0.2116, 0.9058, 0.1873], ["H", "4c", 0.2242, 0.5286, 0.0865], ["H", "4c", 0.2491, 0.3587, 0.389], ["C", "4c", 0.0801, 0.9279, 0.3529], ["C", "4c", 0.118, 0.7177, 0.2863], ["C", "4c", 0.1201, 0.3129, 0.8392], ["C", "4c", 0.1472, 0.0753, 0.7844], ["C", "4c", 0.2122, 0.7623, 0.2681], ["C", "4c", 0.2467, 0.051, 0.7941], ["O", "4c", 0.064, 0.6771, 0.1435], ["O", "4c", 0.0716, 0.1215, 0.252], ["O", "4c", 0.0956, 0.3185, 0.9651], ["O", "4c", 0.1156, 0.9, 0.8698], ["O", "4c", 0.1248, 0.4842, 0.7541], ["O", "4c", 0.2354, 0.3399, 0.2788], ["O", "4c", 0.2382, 0.3301, 0.5885]], "relaxed_in": "r²SCAN+rVV10", "starting_structure": "a measured one from the Crystallography Open Database"}, "values": {"band_gap_eV": 6.61, "gap_type": "indirect", "valence_top_at": "zone-boundary point k = (0.5, 0.5, −0.5)", "conduction_bottom_at": "zone-boundary point k = (1, 0, 0)", "least_direct_gap_eV": 6.72, "least_direct_gap_at": "zone-boundary point k = (1, 0, 0)", "band_gap_with_spin_orbit_eV": 6.61}, "ground_state": {"method": "r²SCAN+rVV10", "program": "dft", "energy_above_hull_meV_per_atom": 182, "band_gap_eV": 5.3, "magnetic_order": "none"}, "notes_on_the_results": {"notes": ["Spin–orbit coupling doesn't change the gap in r²SCAN on this structure, and so is taken not to change HSE06's.", "The remaining notes are on the crystal's structure and ground state.", "Its volume ends 6% smaller than in the measured structure from which it began. The calculation leaves out thermal and zero-point expansion."], "on_the_method": {"known_error": "In our tests on 19 crystals other than halides to which it gave over 6 eV, HSE06 missed the measured gap, mostly an edge of absorption, by 0.65 eV on average, and was usually too narrow."}}, "run_times": {"this_property": ["HSE06 single point with band energies (49 atoms, 16 k-points, bands at 5 k-points): 58 s on 16 vCPUs (AMD EPYC).", "r²SCAN single point, 2 runs (49 atoms): 11 s (30 k-points) and 19 s (120 k-points) on 16 vCPUs (AMD EPYC).", "r²SCAN single point with band energies, 2 runs (49 atoms, 30 k-points): 20 s (bands at 55 k-points) and 30 s (bands at 79 k-points) on 16 vCPUs (AMD EPYC).", "r²SCAN+SOC single point with band energies (49 atoms, 30 k-points, with a search for the band edges over many further k-points): 76 s on 16 vCPUs (AMD EPYC).", "Together these used 57 vCPU-minutes.", "Of these, the runs added for a study of the band edges with spin–orbit coupling (methods run: r²SCAN, r²SCAN+SOC) used 42 vCPU-minutes.", "A calculation may also rest on runs that weren't added for it."]}}